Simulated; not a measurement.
{"formula": "La2Y3N4", "space_group": "C2/m", "property": "magnetic ground state among collinear orders", "method": {"name": "r²SCAN", "program": "dft", "known_error": "On metals with no moment on V to Ni or in an f shell in our tests, it told rightly whether a magnet has a net moment or is an antiferromagnet in 4 of 7, gave moments to 7 of 18 that have no magnetic order, and made weak magnets' moments several times too large. Its competing phases and elements may have used any of our builds. Put on one zero, their energies agreed within 0.13 meV per atom in nine of ten, but about one magnetic run in fifty ended in another state."}, "notes": ["The moments are spins alone, and a site's is that within a sphere whose radius is about 0.4 of its atom's shortest bond.", "A label such as Y2 counts that element's sites, in the structure's order."], "caution": "Some of these results are doubtful; see the notes after them.", "values": {"magnetic_order": "antiferromagnetic", "kind_of_order_is_decided_in_this_method": true, "net_moment_μB_per_formula_unit": 0.0, "site_moments_μB": {"La": [0.11, -0.11], "Y2": [0.04, -0.04], "N1": [0.03, -0.03]}, "list_of_orders": [{"order": "the ground state's order (spins opposed in all of the La–La pairs at 3.62 Å, none at 3.64 Å and all at 6.22 Å)", "energy_meV_per_magnetic_atom": -18.5}, {"order": "spins opposed in none of the La–La pairs at 3.62 Å, none at 3.64 Å and all at 6.22 Å", "energy_meV_per_magnetic_atom": -8.2}, {"order": "spins opposed in all of the La–La pairs at 3.62 Å, none at 3.64 Å and none at 6.22 Å", "energy_meV_per_magnetic_atom": -7.4}, {"order": "parallel spins", "energy_meV_per_magnetic_atom": 0}]}, "structure": {"cell": {"a": 11.658, "b": 3.494, "c": 8.834, "beta": 116.16}, "sites": [["La", "4i", 0.4017, 0, 0.6099], ["Y", "2a", 0, 0, 0], ["Y", "4i", 0.2161, 0, 0.8249], ["N", "4i", 0.1886, 0, 0.2814], ["N", "4i", 0.3919, 0, 0.0891]], "relaxed_in": "r²SCAN", "starting_structure": "a calculated one from the Alexandria database"}, "ground_state": {"method": "r²SCAN", "program": "dft", "energy_above_hull_meV_per_atom": 92}, "notes_on_the_results": {"notes": ["By their coarse meshes of k-points, the list's energies can be several meV off.", "Spins are parallel out to 3.60 Å, and opposed in all of the La–La pairs at 3.64 Å and in none at 5.02 Å. Each spin is spread over several atoms or lies between them. The spin density's absolute value adds up to 1.72 μB per formula unit, and the moments within atomic spheres, without their signs, to 0.38. The state that counts as parallel spins has a net moment of 1.67 μB per formula unit. DFT often gives a metal weak moments that the real one lacks, so this one's may not be real.", "This is the lowest state found from 19 collinear starts. The list's distances and energies, per La, are from rougher runs with fewer k-points, on the structure relaxed from parallel spins. With the two compared states relaxed and with the full k-points, this state lies 16.2 meV per La below parallel spins. Most of the moment lies outside the spheres of the atoms that count as magnetic, so these energies aren't couplings between those atoms' spins. The list leaves out the starts that lost their opposed spins, or that were compared only on other k-points, and some higher states."]}}